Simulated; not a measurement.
{"material": "amorphous Hf₄₇Al₃₁La₁₃Si₉ oxide", "family": "amorphous high-κ oxides", "design": {"base": "Hf", "second": "Si", "second_percent": 9, "third": "La", "third_percent": 13, "fourth": "Al", "fourth_percent": 31, "nitrogen": 0}, "nominal_atomic_percent": {"Al": 11.15, "Hf": 16.91, "La": 4.68, "O": 64.03, "Si": 3.24}, "method": "One cell of this glass, which learned potentials quenched from the melt and DFT then relaxed. One cell's values scatter about the glass's. Springs kept the hot anions from pairing. So fast a quench leaves more disorder than a real glass has, and the composition may really crystallise or unmix. VASP then calculated the cells in r²SCAN+rVV10 at one k-point, without spin. A cell counts as relaxed if no force is over 0.15 eV/Å. A learned potential proposes how the ions follow a strain or a field, and directions in which it slides are pinned. That can leave one cell's modulus a fifth too high. The moduli are Voigt's averages, an upper bound. Neighbours are counted within 1.32 times the cation's usual distance to its three nearest anions, and their means are over the cations. The mean bond length averages each kind of bond's median. The formation energy is from the elements' crystals and molecules, whose runs had their own cutoff and k-meshes, with no correction. The electrons' responses are plain r²SCAN's. The spectrum is of independent electrons on a finer mesh, with the empty bands raised by HSE06's shift. Tauc's line is fitted where α is 30,000 to 200,000 per cm, and no gap is given where it ends well below the cells' lowest transitions. The index is at 633 nm, from ε∞ in a finite field, with that spectrum's dispersion.", "check_against_measurements": {"summary": "Against measurements on dense films and bulk glasses of oxides and oxynitrides, this method's mean error, and its root-mean-square error in a change, were: density 1% low and 5% (45 cases); Young's modulus 18% low and 21% (29 cases); index 1% high and 3% (34 cases); dielectric constant κ 3% low and 37% (76 cases); Tauc gap 13% low and 23% (31 cases, and 1 with no value). Over amorphous materials of all sorts, they were 1% high and 2% for 50 bond lengths, and 1% high and 13% for 53 coordination numbers. No formation energy or thermal conductivity was compared.", "properties": {"density": {"bar": "met", "least_change_taken_as_resolved": "12%"}, "Young's modulus": {"bar": "missed, with an error in a change of 21% (23% among films), against a bar of 11% and 64% for predicting no change", "least_change_taken_as_resolved": "26%"}, "refractive index": {"bar": "missed, with an error in a change of 4.1% among films, against a bar of 3.5% and 19% for predicting no change", "least_change_taken_as_resolved": "7%"}, "dielectric constant κ": {"bar": "missed, with an error in a change of 37% (45% among films), against a bar of 15% and 90% for predicting no change", "least_change_taken_as_resolved": "57%"}, "Tauc gap": {"bar": "missed, with an error in a change of 23%, against a bar of 9% and 39% for predicting no change", "least_change_taken_as_resolved": "26%"}, "mean bond length": {"bar": "missed, with an error in a change of 2.7% among films, against a bar of 2% and 22% for predicting no change", "least_change_taken_as_resolved": "4%"}, "mean coordination number": {"bar": "missed, with an error in a change of 13% (15% among films), against a bar of 10% and 69% for predicting no change", "least_change_taken_as_resolved": "17%"}}}, "atoms_in_the_cell": {"Al": 11, "Hf": 17, "La": 5, "O": 64, "Si": 3}, "density_g_per_cm3": 6.905, "youngs_modulus_gpa": 126.328, "mean_coordination": 5.889, "mean_bond_length_angstrom": 2.081, "formation_energy_ev_per_atom": -3.538, "static_dielectric_constant": 15.137, "refractive_index": 1.94, "tauc_gap_ev": 5.777, "bulk_modulus_gpa": 113.015, "shear_modulus_gpa": 48.081, "electronic_dielectric_constant": 3.674, "hse06_gap_between_levels_at_gamma_ev": 5.677, "failures": [], "structure_from_the_learned_potential": {"cubic_cell_side_angstrom": 10.778, "positions_angstrom": {"Al": [[5.943, 8.583, 8.7], [10.243, 4.203, 10.367], [10.352, 2.727, 7.798], [5.62, 9.235, 0.59], [9.307, 6.806, 3.714], [0.446, 7.319, 10.326], [6.667, 7.041, 2.077], [7.608, 2.79, 9.359], [10.546, 5.387, 7.515], [5.308, 5.043, 3.859], [8.805, 9.831, 9.778]], "Hf": [[2.401, 2.069, 7.035], [4.167, 10.086, 6.59], [2.307, 4.103, 10.051], [0.166, 9.396, 1.95], [5.921, 4.82, 10.713], [1.251, 10.598, 9.172], [4.907, 1.321, 9.124], [8.418, 4.027, 2.901], [9.607, 1.684, 0.634], [0.736, 4.279, 4.566], [6.327, 1.874, 1.383], [7.494, 0.212, 6.901], [1.498, 10.477, 4.948], [3.148, 10.764, 1.113], [8.295, 6.95, 9.727], [9.515, 8.38, 6.508], [3.325, 7.206, 9.102]], "La": [[7.402, 5.298, 6.657], [7.819, 10.333, 3.427], [5.304, 2.053, 4.952], [2.441, 7.143, 5.626], [2.917, 6.708, 1.85]], "O": [[5.331, 0.244, 0.299], [10.051, 0.277, 9.844], [6.623, 8.766, 2.0], [0.668, 5.719, 6.083], [9.391, 1.462, 6.903], [6.802, 4.215, 4.389], [7.204, 9.044, 10.122], [5.834, 0.903, 3.003], [5.82, 10.261, 8.167], [7.757, 1.451, 10.673], [4.828, 8.215, 10.049], [0.699, 2.914, 6.217], [0.918, 7.735, 1.214], [9.644, 6.851, 7.981], [9.962, 5.943, 10.414], [1.876, 6.162, 10.236], [8.692, 9.656, 8.01], [4.237, 5.561, 10.05], [1.702, 10.147, 2.963], [7.927, 6.164, 2.843], [4.273, 8.289, 7.563], [6.923, 6.526, 0.398], [6.875, 1.813, 8.102], [10.127, 5.272, 3.455], [0.809, 3.117, 0.167], [5.731, 2.826, 10.244], [3.337, 2.832, 8.909], [5.851, 10.575, 5.612], [0.935, 1.688, 8.437], [9.727, 8.415, 3.209], [9.694, 8.388, 10.324], [9.41, 2.863, 9.428], [3.972, 9.035, 1.477], [6.943, 7.217, 8.186], [0.526, 8.798, 5.806], [9.315, 3.749, 1.083], [3.236, 5.815, 7.603], [6.496, 3.921, 1.684], [2.077, 5.842, 3.794], [2.12, 10.598, 7.205], [9.47, 10.689, 1.615], [9.61, 3.126, 4.437], [3.184, 0.249, 9.771], [3.248, 3.691, 6.068], [1.273, 10.476, 0.475], [0.603, 4.411, 8.746], [8.779, 6.895, 5.392], [1.538, 8.402, 9.172], [4.271, 3.679, 3.433], [8.293, 9.598, 5.569], [10.422, 0.597, 4.619], [4.717, 5.756, 5.414], [1.665, 3.106, 3.233], [3.049, 4.325, 1.224], [5.507, 4.217, 7.361], [4.353, 1.303, 7.195], [2.872, 1.132, 5.174], [7.449, 4.657, 9.408], [7.814, 1.393, 5.113], [5.182, 6.298, 2.638], [3.187, 9.215, 5.067], [8.171, 1.968, 2.35], [3.555, 1.846, 1.742], [9.319, 4.176, 7.182]], "Si": [[4.199, 4.821, 6.703], [9.444, 1.721, 5.269], [3.048, 3.227, 2.441]]}}, "structure_relaxed_by_dft": {"cubic_cell_side_angstrom": 10.728, "positions_angstrom": {"Al": [[5.914, 8.575, 8.671], [10.188, 4.238, 10.351], [10.283, 2.692, 7.857], [5.6, 9.194, 0.623], [9.275, 6.789, 3.756], [0.467, 7.282, 10.256], [6.681, 7.027, 2.071], [7.533, 2.798, 9.321], [10.46, 5.35, 7.48], [5.31, 4.994, 3.783], [8.776, 9.92, 9.991]], "Hf": [[2.375, 2.049, 6.953], [4.165, 10.049, 6.501], [2.309, 4.071, 9.986], [0.059, 9.299, 1.812], [5.885, 4.812, 0.012], [1.231, 10.562, 9.095], [4.872, 1.322, 9.086], [8.406, 4.017, 2.912], [9.601, 1.715, 0.605], [0.76, 4.258, 4.521], [6.342, 1.833, 1.378], [7.54, 0.215, 6.95], [1.482, 10.422, 4.855], [3.08, 10.678, 1.126], [8.279, 7.06, 9.694], [9.479, 8.352, 6.564], [3.336, 7.174, 9.051]], "La": [[7.312, 5.253, 6.677], [7.824, 10.341, 3.5], [5.419, 2.085, 5.015], [2.392, 7.131, 5.613], [2.913, 6.663, 1.831]], "O": [[5.306, 0.236, 0.318], [10.05, 0.391, 9.717], [6.593, 8.744, 2.044], [0.655, 5.637, 6.064], [9.38, 1.372, 6.998], [6.791, 4.2, 4.392], [7.179, 9.005, 10.134], [5.873, 0.928, 3.037], [5.794, 10.247, 8.152], [7.734, 1.422, 10.568], [4.814, 8.179, 10.019], [0.504, 2.672, 6.068], [0.937, 7.664, 1.205], [9.631, 6.823, 8.007], [9.906, 5.963, 10.382], [1.874, 6.112, 10.168], [8.682, 9.587, 8.122], [4.23, 5.535, 9.984], [1.61, 10.08, 2.869], [7.882, 6.146, 2.909], [4.257, 8.278, 7.522], [6.962, 6.492, 0.406], [6.805, 1.851, 8.048], [10.12, 5.288, 3.41], [0.791, 3.116, 0.191], [5.687, 2.815, 10.242], [3.354, 2.846, 8.814], [5.877, 10.552, 5.6], [0.998, 1.751, 8.417], [9.661, 8.398, 3.203], [9.724, 8.423, 10.378], [9.341, 2.9, 9.431], [3.941, 8.963, 1.489], [6.919, 7.221, 8.141], [0.517, 8.757, 5.787], [9.245, 3.767, 1.077], [3.264, 5.795, 7.549], [6.5, 3.86, 1.731], [2.068, 5.832, 3.771], [2.083, 10.561, 7.129], [9.212, 10.473, 1.278], [9.593, 3.146, 4.379], [3.152, 0.258, 9.728], [2.927, 3.782, 5.967], [1.209, 10.44, 0.442], [0.584, 4.368, 8.688], [8.77, 6.838, 5.444], [1.536, 8.354, 9.108], [4.261, 3.622, 3.448], [8.247, 9.529, 5.624], [10.352, 0.57, 4.576], [4.627, 5.745, 5.29], [1.647, 3.074, 3.172], [3.106, 4.251, 1.189], [5.371, 4.005, 7.03], [4.296, 1.293, 7.144], [2.867, 1.111, 5.106], [7.312, 4.626, 9.32], [7.888, 1.449, 5.192], [5.195, 6.192, 2.502], [3.179, 9.164, 4.988], [8.228, 1.902, 2.315], [3.554, 1.782, 1.744], [9.249, 4.118, 7.157]], "Si": [[4.072, 4.782, 6.537], [9.588, 1.798, 5.364], [3.063, 3.168, 2.43]]}}, "run_times": ["melt and quench on the learned potential PET-MAD-S 1.6 (with VASP's single points, to correct its pressure), 6 runs (100 to 103 atoms): 5,122 to 7,301 s each on 4 vCPUs (AMD EPYC, Intel Xeon).", "r²SCAN+rVV10 relaxation in VASP, 6 runs (100 to 103 atoms): 490 to 1,440 s each on 16 vCPUs (AMD EPYC).", "r²SCAN response to a field in VASP, 4 runs (100 to 103 atoms): 1,271 to 3,599 s each on 16 vCPUs (AMD EPYC, Intel Xeon).", "r²SCAN+rVV10 force constants in VASP, 4 runs (100 to 103 atoms): 612 to 1,313 s each on 16 vCPUs (AMD EPYC, Intel Xeon).", "r²SCAN+rVV10 elastic constants in VASP, 6 runs (100 to 103 atoms): 1,021 to 4,231 s each on 16 vCPUs (AMD EPYC, Intel Xeon).", "HSE06 levels in VASP, 4 runs (100 to 103 atoms): 265 to 402 s each on 16 vCPUs (AMD EPYC).", "r²SCAN optical spectrum in VASP, 4 runs (100 to 103 atoms): 524 to 1,551 s each on 16 vCPUs (AMD EPYC, Intel Xeon)."]}